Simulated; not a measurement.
{"property": "hyperfine couplings of a paramagnetic defect, as ESR and ENDOR would see them", "host": "zinc-blende GaAs", "formula": "GaAs", "defect": "Se on a site of As next to a vacancy of Ga", "symbol": "Se_As–v_Ga", "charge": 0, "spin_S": "1", "method": "Every coupling is calculated by DFT, and not measured, in the plane-wave PAW program VASP 6.6.1 (a patched build), with the tensors as in Szász, Hornos, Marsman and Gali (Phys. Rev. B 88, 075202). Each is under its method's name: the screened hybrid HSE06; DD-PBE0, an unscreened hybrid with a share of 1/ε∞ = 0.086 of exact exchange (with ε∞ from r²SCAN in our DFT code); the meta-GGA r²SCAN; or the GGA PBEsol. With less exact exchange a trapped carrier tends to spread further. The cell has 216 sites, on r²SCAN's lattice from our DFT code, with one mean-value k-point, a cutoff of 280 eV and the PAW files As_GW, Ga_GW and Se_GW. The starting structure and the spin came from an earlier search over sites, shapes and spins, in r²SCAN and HSE06 in our DFT code. HSE06 relaxed it at that spin, aiming at forces under 0.05 eV/Å. Each method was then made self-consistent at that one structure and spin, from HSE06's orbitals. To show the one k-point's error, which is probably smaller in the hybrids, PBEsol was also run on a 2×2×2 Monkhorst–Pack mesh. It leaves out the frozen core's polarisation at As, Ga and Se. No quadrupole coupling is given for Ga, as the field gradient there depends too much on the PAW file or on spin–orbit coupling. No zero-field splitting is given, since this method can't give one for spins on heavier atoms or on separate anions. The calculation is scalar-relativistic, with no spin–orbit coupling, and so has no g shift and no orbital term. It has no vibrations either. Nuclear spins, moments and abundances are from EasySpin's table, after Stone (IAEA INDC(NDS)-0658 and 0650).", "lab_check": "For nuclei other than transition-metal guests' own, the method passed its check against 73 measured couplings of 45 centres: HSE06's median error in a coupling's size was 7%, with 65 within 30%. DD-PBE0's was 7%, r²SCAN's 10% and PBEsol's 19%. HSE06's median error in 16 measured quadrupole couplings' sizes was 8%, and 58 of 71 centres had the point group of their source's model. Signs weren't checked, and many of the measured values were read from abstracts or from others' tables. Another 8 measured centres have no finished calculation.", "known_error": "In tests in HSE06 on a few centres, the largest coupling of the atom with the most spin changed by up to 7% in a cell twice as large (5 centres, in SiC, AlN, Si₃N₄ and HfO₂), by up to 3% with a higher cutoff and finer grids (9 centres), and by under 1% when relaxed further (10). In the first two of those tests, weaker couplings changed by up to 11% and 6%. All of those were at the Γ point. For five more centres in smaller cells of InGaZnO₄, In₂O₃ and ZnO, three of them at a mean-value point, the higher cutoff and finer grids changed none by over 4%. In narrower gaps the spin reaches further, and the errors are larger: for Se⁺ in Si, in PBEsol, 512 sites on a mesh changed the nearest Si's coupling by about 20%, and a weaker one by over a factor of two. Each PAW file was tested on a few small radicals or free ions, against all-electron X2C in PySCF in the same functional, with the coupling's operator by our own code. Each isotope below has VASP's error in a for the worst test with s-like spin, and for the worst with pure p or d spin, whose a comes from polarisation alone, where there was such a test. Those errors are percentages of the all-electron HSE06 value, and a positive one lies on the side away from zero. With p or d spin, much of r²SCAN's and PBEsol's difference from HSE06 in a is this error in the core's treatment, so b and the atoms' spins compare the functionals more fairly. The field gradients weren't tested in that way. Quadrupole couplings of B, Zn, Ga, Ge and In may be somewhat off. Searching 61 defects again, with three times the random moves, found a lower state at 7 of their 183 stable charges (4%).", "definitions": "Couplings are for H = S·A·I, with the state's whole spin S, and include the sign of the isotope's magnetic moment. The isotropic part a is the contact term. The axial part b is half of the dipolar principal value of largest size, so an axial tensor has a + 2b along its axis and a − b across it. At g = 2, 28.0 MHz splits a line by 1 mT. Vzz is the electric field gradient's principal value of largest size, and η is |Vxx − Vyy|/|Vzz|. In the methods other than HSE06, b and Vzz are from the principal values whose axes lie nearest to HSE06's. An atom's spin is the net spin, in electrons, of all the space that is nearer to it than to any other atom, so a vacancy's is shared among its neighbours. The parts by angular momentum are those within its PAW sphere, which misses much of a diffuse orbital and can take in some of a neighbour's. Places are in Å from the defect's middle. They and the axes are in the Cartesian frame of the primitive cell below. A small v is a vacancy.", "notes": ["Another state, with Sz = 0, was relaxed too, and in HSE06 lies 0.00 eV above this one, which is too close to tell which is the ground state. That one has opposed spins, and so is a mixture of spin states, whose own energies usually lie further apart.", "In PBEsol on the mesh a level is partly filled, or a filled one lies above an empty one, so there the state isn't a gapped ground state at this spin."], "structure_in_HSE06": {"in_words": "One Se lies on a 4-fold site of As, with 3 Ga at 2.47 to 2.48 Å. A 4-fold site of Ga is empty, 2.40 Å from the Se.", "atoms_as_element_x_y_z_spin": ["Se 0.69 -0.69 -0.69 0.02", "As -1.97 1.97 -0.51 0.25", "As 0.61 2.08 2.04 0.47", "As -2.08 -0.62 2.05 0.47", "Ga 2.17 -2.17 0.65 0.00", "Ga -0.66 -2.15 -2.17 0.00", "Ga 2.15 0.66 -2.16 0.00"]}, "spin_on_all_atoms_by_element": {"HSE06": {"As": 1.71, "Ga": 0.28, "Se": 0.01}, "DD-PBE0": {"As": 1.67, "Ga": 0.31, "Se": 0.02}, "r²SCAN": {"As": 1.7, "Ga": 0.28, "Se": 0.02}, "PBEsol": {"As": 1.63, "Ga": 0.35, "Se": 0.02}, "PBEsol on the mesh": {"As": 1.63, "Ga": 0.35, "Se": 0.02}}, "isotopes": {"⁷⁷Se": {"I": "1/2", "γ/2π_MHz/T": 8.157, "natural_abundance_percent": 7.63, "tests_on_radicals": {"with s-like spin": {"all_electron_a_in_HSE06_MHz": 1098, "VASP's_error_percent": {"HSE06": 2, "r²SCAN": -3, "PBEsol": 5}}, "with pure p spin": {"all_electron_a_in_HSE06_MHz": -26.3, "VASP's_error_percent": {"HSE06": 36, "r²SCAN": 220, "PBEsol": -86}}, "VASP's_error_in_b_in_HSE06_percent": 2}}, "⁷⁵As": {"I": "3/2", "γ/2π_MHz/T": 7.315, "Q_barn": 0.314, "natural_abundance_percent": 100.0, "tests_on_radicals": {"with s-like spin": {"all_electron_a_in_HSE06_MHz": 1127, "VASP's_error_percent": {"HSE06": 2, "r²SCAN": -3, "PBEsol": 3}}, "with pure p spin": {"all_electron_a_in_HSE06_MHz": -25.0, "VASP's_error_percent": {"HSE06": 43, "r²SCAN": 218, "PBEsol": -30}}, "VASP's_error_in_b_in_HSE06_percent": 1}}, "⁶⁹Ga": {"I": "3/2", "γ/2π_MHz/T": 10.248, "Q_barn": 0.171, "natural_abundance_percent": 60.108, "tests_on_radicals": {"with s-like spin": {"all_electron_a_in_HSE06_MHz": 1783, "VASP's_error_percent": {"HSE06": 1, "r²SCAN": -4, "PBEsol": 1}}, "with pure p spin": {"all_electron_a_in_HSE06_MHz": -310, "VASP's_error_percent": {"HSE06": 6, "r²SCAN": 39, "PBEsol": 2}}, "VASP's_error_in_b_in_HSE06_percent": 3}}}, "about_the_shells": "No symmetry was imposed on the runs. The approximate point group has those of the crystal's operations that keep the nearby atoms within 0.07 Å (0.2 Å in a flexible network, if its bonds match), and the main spins and their couplings within 15%, in HSE06 or on a mesh if one was run. Spins and tensors are averaged over it, since the supercell and its k-point often have less symmetry than the defect. Where they split like nuclei by more than that, the group found is too low. A shell is the nuclei of one element that lie about as far from the defect's middle and whose principal values match within about 5% of the largest, by symmetry or by chance. Its values are their mean, and its place, neighbours and axis are those of one of them. Only the defect's own atoms, those with the most spin and the most strongly coupled are given, and none that lies nearly as close to the defect's image in the next cell. The values are for one frozen structure, whose spin can be gathered on fewer atoms than ESR finds. A real centre that hops or tunnels between like distortions shows their average, and one on another of the host's sites may differ.", "approximate_point_group": "Cs", "shells": [{"nucleus": "⁷⁷Se", "count": 1, "role": "the defect's own", "caution": "Some of these results are doubtful; see the notes after them.", "place_Å": "0.69 -0.69 -0.69", "from_the_nearest_atom_with_the_most_spin_Å": 3.89, "neighbours": "3 Ga at 2.47 to 2.48 Å", "spin_on_each_atom": {"HSE06": 0.015, "DD-PBE0": 0.019, "r²SCAN": 0.018, "PBEsol": 0.022, "PBEsol on the mesh": 0.017}, "spin_in_its_sphere_in_HSE06": {"p": 0.008, "d": 0.001}, "isotropic_a_MHz": {"HSE06": -5.14, "DD-PBE0": -1.96, "r²SCAN": 3.71, "PBEsol": 0.48, "PBEsol on the mesh": -2.37}, "axial_b_MHz": {"HSE06": 1.67, "DD-PBE0": 2.49, "r²SCAN": 2.33, "PBEsol": 3.21, "PBEsol on the mesh": 0.69}, "principal_values_in_HSE06_MHz": [-8.31, -5.32, -1.79], "notes_on_the_results": {"caution": ["Between the one k-point and the mesh, PBEsol differs by over a third in this shell's largest hyperfine coupling, so every method is rough there."]}}, {"nucleus": "⁷⁵As", "count": 2, "role": "the one with the most spin in HSE06", "place_Å": "0.61 2.08 2.04", "neighbours": "3 Ga at 2.44 to 2.46 Å", "spin_on_each_atom": {"HSE06": 0.469, "DD-PBE0": 0.385, "r²SCAN": 0.41, "PBEsol": 0.303, "PBEsol on the mesh": 0.297}, "spin_in_its_sphere_in_HSE06": {"s": 0.02, "p": 0.234}, "isotropic_a_MHz": {"HSE06": 186, "DD-PBE0": 144, "r²SCAN": 166, "PBEsol": 126, "PBEsol on the mesh": 127}, "axial_b_MHz": {"HSE06": 76.3, "DD-PBE0": 61.6, "r²SCAN": 66.7, "PBEsol": 46.8, "PBEsol on the mesh": 45.4}, "principal_values_in_HSE06_MHz": [339, 112, 108], "axis_of_b_in_HSE06": "0.59 0.57 0.57", "quadrupole_coupling_eQVzz/h_MHz": {"HSE06": 85.1, "DD-PBE0": 52.4, "r²SCAN": 56.3, "PBEsol": 22.9, "PBEsol on the mesh": 28.1}, "η_in_HSE06": 0.21}, {"nucleus": "⁷⁵As", "count": 1, "place_Å": "-1.97 1.97 -0.51", "from_the_nearest_atom_with_the_most_spin_Å": 3.63, "neighbours": "3 Ga at 2.44 to 2.47 Å", "spin_on_each_atom": {"HSE06": 0.246, "DD-PBE0": 0.201, "r²SCAN": 0.211, "PBEsol": 0.133, "PBEsol on the mesh": 0.188}, "spin_in_its_sphere_in_HSE06": {"s": 0.023, "p": 0.121, "d": 0.001}, "isotropic_a_MHz": {"HSE06": 249, "DD-PBE0": 186, "r²SCAN": 213, "PBEsol": 121, "PBEsol on the mesh": 157}, "axial_b_MHz": {"HSE06": 38.7, "DD-PBE0": 29.9, "r²SCAN": 32.5, "PBEsol": 17.7, "PBEsol on the mesh": 26.8}, "principal_values_in_HSE06_MHz": [326, 211, 209], "axis_of_b_in_HSE06": "0.52 -0.52 0.68", "quadrupole_coupling_eQVzz/h_MHz": {"HSE06": 42.0, "DD-PBE0": 34.8, "r²SCAN": 33.3, "PBEsol": 25.3, "PBEsol on the mesh": 17.8}, "η_in_HSE06": 0.7}, {"nucleus": "⁷⁵As", "count": 2, "place_Å": "3.53 2.11 4.91", "from_the_nearest_atom_with_the_most_spin_Å": 4.09, "neighbours": "4 Ga at 2.45 to 2.48 Å", "spin_on_each_atom": {"HSE06": 0.044, "DD-PBE0": 0.043, "r²SCAN": 0.045, "PBEsol": 0.039, "PBEsol on the mesh": 0.039}, "spin_in_its_sphere_in_HSE06": {"s": 0.002, "p": 0.025}, "isotropic_a_MHz": {"HSE06": 14.2, "DD-PBE0": 10.8, "r²SCAN": 15.5, "PBEsol": 10.3, "PBEsol on the mesh": 9.01}, "axial_b_MHz": {"HSE06": 8.49, "DD-PBE0": 8.14, "r²SCAN": 8.53, "PBEsol": 6.9, "PBEsol on the mesh": 6.97}, "principal_values_in_HSE06_MHz": [31.2, 5.97, 5.4], "axis_of_b_in_HSE06": "0.62 0.47 0.63", "quadrupole_coupling_eQVzz/h_MHz": {"HSE06": 16.4, "DD-PBE0": 13.6, "r²SCAN": 14.0, "PBEsol": 10.1, "PBEsol on the mesh": 11.2}, "η_in_HSE06": 0.44}, {"nucleus": "⁶⁹Ga", "count": 2, "place_Å": "-0.71 3.52 3.50", "from_the_nearest_atom_with_the_most_spin_Å": 2.44, "neighbours": "4 As at 2.44 to 2.47 Å", "spin_on_each_atom": {"HSE06": 0.012, "DD-PBE0": 0.014, "r²SCAN": 0.011, "PBEsol": 0.015, "PBEsol on the mesh": 0.012}, "spin_in_its_sphere_in_HSE06": {"s": -0.003, "p": 0.003, "d": 0.007}, "isotropic_a_MHz": {"HSE06": -26.2, "DD-PBE0": -18.9, "r²SCAN": -20.4, "PBEsol": -11.0, "PBEsol on the mesh": -10.0}, "axial_b_MHz": {"HSE06": 2.05, "DD-PBE0": 2.03, "r²SCAN": 1.91, "PBEsol": 1.85, "PBEsol on the mesh": 1.28}, "principal_values_in_HSE06_MHz": [-29.0, -27.4, -22.1], "axis_of_b_in_HSE06": "-0.42 0.65 0.63"}, {"nucleus": "⁶⁹Ga", "count": 2, "place_Å": "-0.74 3.45 -2.05", "from_the_nearest_atom_with_the_most_spin_Å": 4.52, "neighbours": "4 As at 2.46 to 2.48 Å", "spin_on_each_atom": {"HSE06": 0.032, "DD-PBE0": 0.031, "r²SCAN": 0.03, "PBEsol": 0.025, "PBEsol on the mesh": 0.025}, "spin_in_its_sphere_in_HSE06": {"s": 0.003, "p": 0.02, "d": 0.004}, "isotropic_a_MHz": {"HSE06": 17.6, "DD-PBE0": 17.1, "r²SCAN": 17.3, "PBEsol": 17.4, "PBEsol on the mesh": 16.0}, "axial_b_MHz": {"HSE06": 4.76, "DD-PBE0": 4.42, "r²SCAN": 4.61, "PBEsol": 3.5, "PBEsol on the mesh": 3.39}, "principal_values_in_HSE06_MHz": [27.1, 13.3, 12.4], "axis_of_b_in_HSE06": "0.65 0.51 -0.56"}, {"nucleus": "⁷⁵As", "count": 2, "place_Å": "-4.93 -3.54 2.10", "from_the_nearest_atom_with_the_most_spin_Å": 4.08, "neighbours": "4 Ga at 2.45 to 2.47 Å", "spin_on_each_atom": {"HSE06": 0.045, "DD-PBE0": 0.047, "r²SCAN": 0.047, "PBEsol": 0.045, "PBEsol on the mesh": 0.039}, "spin_in_its_sphere_in_HSE06": {"s": 0.001, "p": 0.027}, "isotropic_a_MHz": {"HSE06": 8.59, "DD-PBE0": 6.13, "r²SCAN": 11.1, "PBEsol": 7.51, "PBEsol on the mesh": 9.01}, "axial_b_MHz": {"HSE06": 9.13, "DD-PBE0": 9.11, "r²SCAN": 9.34, "PBEsol": 8.23, "PBEsol on the mesh": 6.9}, "principal_values_in_HSE06_MHz": [26.9, -0.8, -0.29], "axis_of_b_in_HSE06": "0.68 0.64 -0.35", "quadrupole_coupling_eQVzz/h_MHz": {"HSE06": 15.6, "DD-PBE0": 13.4, "r²SCAN": 13.7, "PBEsol": 9.37, "PBEsol on the mesh": 9.06}, "η_in_HSE06": 0.46}, {"nucleus": "⁷⁵As", "count": 2, "place_Å": "-4.94 -0.71 4.93", "from_the_nearest_atom_with_the_most_spin_Å": 4.06, "neighbours": "4 Ga at 2.45 to 2.47 Å", "spin_on_each_atom": {"HSE06": 0.041, "DD-PBE0": 0.043, "r²SCAN": 0.043, "PBEsol": 0.042, "PBEsol on the mesh": 0.036}, "spin_in_its_sphere_in_HSE06": {"s": 0.001, "p": 0.024}, "isotropic_a_MHz": {"HSE06": 7.77, "DD-PBE0": 5.54, "r²SCAN": 9.93, "PBEsol": 6.51, "PBEsol on the mesh": 7.07}, "axial_b_MHz": {"HSE06": 8.24, "DD-PBE0": 8.44, "r²SCAN": 8.64, "PBEsol": 7.62, "PBEsol on the mesh": 6.4}, "principal_values_in_HSE06_MHz": [24.2, -0.64, -0.3], "axis_of_b_in_HSE06": "0.69 0.37 -0.62", "quadrupole_coupling_eQVzz/h_MHz": {"HSE06": 10.8, "DD-PBE0": 9.76, "r²SCAN": 9.91, "PBEsol": 7.14, "PBEsol on the mesh": 5.51}, "η_in_HSE06": 0.77}], "agreement_between_methods": {"about": "Each is against HSE06. The overlap is 1 − Σ|s − s′|/Σ(|s| + |s′|) over all atoms, and is 1 where their spins are the same. The counts and the mean are over the shells above that have a principal value of 5 MHz or more in HSE06, and the mean is of the changes' sizes, in the principal value whose axis lies nearest to that of HSE06's largest.", "DD-PBE0": {"overlap_of_the_atoms'_spins": 0.89, "shells_with_the_same_sign_of_a": "8 of 8", "same_strongest_shell": true, "mean_change_in_the_largest_principal_value_percent": 16}, "r²SCAN": {"overlap_of_the_atoms'_spins": 0.91, "shells_with_the_same_sign_of_a": "7 of 8", "same_strongest_shell": true, "mean_change_in_the_largest_principal_value_percent": 21}, "PBEsol": {"overlap_of_the_atoms'_spins": 0.75, "shells_with_the_same_sign_of_a": "7 of 8", "same_strongest_shell": true, "mean_change_in_the_largest_principal_value_percent": 29}}, "host_crystal": {"space_group": "F-43m", "primitive_cell_Å": ["2.8340 -2.8341 0.0000", "-2.8340 0.0000 -2.8340", "2.8340 2.8341 0.0000"], "supercell_matrix": [[3, 6, 3], [3, 0, 3], [3, 0, -3]], "nearest_image_Å": 17}, "run_times": ["a rough start in PBEsol or PBEsol+U, an HSE06 relaxation, and the couplings in HSE06 and then in the three other methods, and in PBEsol on a mesh, in VASP (215 atoms): 6,683 s on 32 vCPUs (AMD EPYC).", "a rough start in PBEsol or PBEsol+U and an HSE06 relaxation of the other state, in VASP (215 atoms): 1,036 s on 32 vCPUs (Intel Xeon)."]}